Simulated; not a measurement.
{"formula": "MnZr6Br12", "space_group": "R-3", "property": "relaxed structure and formation energy", "method": {"name": "r²SCAN+rVV10", "program": "dft", "known_error": "On compounds with a large volume per atom in our tests, it missed measured formation enthalpies by 0.06 eV per atom and volumes by 1.7% on average. Its competing phases and elements may have used any of our builds. Put on one zero, their energies agreed within 0.13 meV per atom in nine of ten, but about one magnetic run in fifty ended in another state."}, "notes": ["A learned potential took the relaxation's first steps, and DFT finished it. No distortion of lower symmetry was looked for, except any that an order of spins or orbitals brings, so the crystal may be unstable against one.", "In our tests the cohesive energies of 22 transition metals missed by 0.4 eV per atom on average, and a compound carries its elements' errors in proportion.", "A label such as Br1 counts that element's sites, in the structure's order.", "Our list of phases has no other structure of this formula, so none was compared.", "Its gap is called direct or indirect in the zone of the magnetic cell, which is twice as large as the crystal's primitive cell and folds its bands.", "r²SCAN+rVV10 can choose the wrong magnetic order, or give one to a crystal that really has none."], "caution": "Some of these results are doubtful; see the notes after them.", "structure": {"cell": {"a": 13.904, "c": 9.413}, "sites": [["Mn", "3a", 0, 0, 0], ["Zr", "18f", 0.0442, 0.1563, 0.8493], ["Br", "18f", 0.0234, 0.5865, 0.6642], ["Br", "18f", 0.0511, 0.1796, 0.3308]], "relaxed_in": "r²SCAN+rVV10", "before_relaxation": {"source": "a guess, made by putting other elements into another crystal's structure, and relaxing or resizing it with learned potentials", "space_group": "R-3", "cell": {"a": 14.009, "c": 9.683}, "sites": [["Mn", "3a", 0, 0, 0], ["Zr", "18f", 0.043, 0.1549, 0.8529], ["Br", "18f", 0.0241, 0.5839, 0.6636], ["Br", "18f", 0.05, 0.1781, 0.3226]]}}, "values": {"formation_energy_eV_per_atom": -1.428, "energy_above_hull_meV_per_atom": 7, "cohesive_energy_eV_per_atom": 4.44, "band_gap_eV": 0.25, "gap_is_direct": false, "least_direct_gap_eV": 0.26, "density_g_per_cm3": 4.93, "volume_Å3_per_atom": 27.65, "magnetic_order": "antiferromagnetic", "kind_of_order_is_decided_in_this_method": true, "net_moment_μB_per_formula_unit": 0.0, "dimensions_of_bonding": 3, "is_polar": false, "nearest_neighbours_Å": {"Mn–Zr": 2.4, "Zr–Br": 2.7}, "neighbours": {"Mn": "6 Zr at 2.40 Å [octahedron]", "Zr": "1 Mn at 2.40 Å, 5 Br at 2.70 to 3.00 Å and 4 Zr (2 at 3.36 and 2 at 3.44 Å)", "Br1": "3 Zr (1 at 2.77, 1 at 2.81 and 1 at 3.00 Å)", "Br2": "2 Zr at 2.70 Å (77° apart)"}, "lowest_mixture_of_other_formulas": [{"formula": "ZrBr2", "space_group": "R3m", "share_of_atoms": 0.947, "formation_energy_eV_per_atom": -1.515, "structure_is_from": "our own calculations"}, {"formula": "Mn", "share_of_atoms": 0.053}], "energy_above_that_mixture_meV_per_atom": 7}, "notes_on_the_results": {"notes": ["The hull is built from a list of measured and predicted phases of these elements, in the same method. Most of those were relaxed by a learned potential and then loosely by DFT, which in a few left the potential's cell as it was. Unlike the crystal, the competing phases and elements weren't searched for opposed orders of spins that no one atom holds, which could lower some of them.", "Through its 5 Br, Zr shares an edge with 1 Zr, and corners with 6 Zr (Zr–Br–Zr 76 to 175°). That count leaves out Mn.", "The formation energy is relative to antiferromagnetic δ-Mn (lower in r²SCAN+rVV10 than its usual form), ω-Zr (lower in r²SCAN+rVV10 than its usual form) and solid Br₂.", "The relaxed crystal is itself among the listed phases, one built by analogy with a form of Zr₆BI₁₂.", "Each spin is spread over several atoms or lies between them. The spin density's absolute value adds up to 1.15 μB per formula unit, and the moments within atomic spheres, without their signs, to 0.58. The state that counts as parallel spins has a net moment of 0.97 μB per formula unit.", "In r²SCAN+rVV10, a gap as narrow as this crystal's is often half the real one, or less."]}, "run_times": {"relaxation_and_ground_state": ["The learned potential PET-OMat, first guess at the structure, which DFT may not use (19 atoms): 14 s on 4 vCPUs (AMD EPYC).", "r²SCAN+rVV10 single point, 19 runs: from 3 s (19 atoms, 54 k-points, light settings) to 50 s (19 atoms, 6×6×6 k-mesh, spin-polarised) on 16 vCPUs, summing to 5.0 min.", "r²SCAN+rVV10 relaxation, 2 runs (19 atoms, spin-polarised): 21 s (100 k-points, 2 steps) and 30 s (28 k-points, 6 steps) on 16 vCPUs (Intel Xeon).", "r²SCAN+rVV10 single point, 5 runs (spin-polarised, light settings): from 26 s (19 atoms, 32 k-points) to 2.2 min (38 atoms, 16 k-points) on 4 vCPUs (Intel Xeon), summing to 6.2 min.", "r²SCAN+rVV10 single point, 5 runs (38 atoms, 108 k-points, spin-polarised): 70 s to 3.0 min each on 16 vCPUs (Intel Xeon), summing to 9.3 min.", "r²SCAN+rVV10 single point with band energies, 2 runs (38 atoms, 108 k-points, spin-polarised): 80 s (bands at 36 k-points) and 2.3 min (bands at 66 k-points) on 16 vCPUs (Intel Xeon).", "Together these used 5.4 vCPU-hours."]}}